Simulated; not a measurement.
{"formula": "W", "space_group": "Pm-3n", "property": "electron–phonon coupling and superconductivity", "method": {"name": "Harmonic phonons and their coupling to the electrons by linear response in PBEsol, with spin–orbit coupling, and then the isotropic Eliashberg equations, with an assumed μ* of 0.13, the conventional value (arXiv:cond-mat/9604124), which we take at the phonons' root mean square energy", "program": "dft", "known_error": "In our tests on 11 heavy superconductors it gave 0.4 to 3.4 times the measured transition temperatures, and typically 0.8 times."}, "notes": ["The mesh of phonons stands for a supercell 15 Å wide. The electrons' smearing of 0.4 eV, with which the phonons were calculated, can hide a weak charge-density wave.", "A transition temperature of zero means that none was found down to 0.1 K.", "It's in PBEsol since the DFT code's linear response in r²SCAN doesn't take spin–orbit coupling.", "The remaining notes are on the crystal's structure and ground state.", "A real form can lie above another if it is made at high pressure or temperature. DFT can also misrank two forms, as r²SCAN puts rutile above anatase, and hcp Co above bcc."], "caution": "Some of these results are doubtful; see the notes after them.", "structure": {"cell": {"a": 5.054}, "sites": [["W", "2a", 0, 0, 0], ["W", "6c", 0.25, 0, 0.5]], "relaxed_in": "r²SCAN", "starting_structure": "a calculated one from the Open Quantum Materials Database"}, "values": {"electron_phonon_coupling_lambda": 0.27, "three_lowest_branches_share_of_lambda_percent": 12, "most_strongly_coupled_share_of_the_zone_that_gives_half_of_lambda_percent": 43, "superconducting_temperature_K": 0.0, "superconducting_temperature_at_other_mu_star_K": {"0.10": 0, "0.16": 0}, "superconducting_temperature_anisotropic_K": 0.0, "sommerfeld_coefficient_with_phonon_enhancement_mJ_per_K2_per_mol_of_formula_units": 1.0, "states_of_both_spins_at_fermi_level_per_eV_per_atom": 0.34, "plasma_energy_eV": 3.3, "root_mean_square_fermi_speed_1e6_m_per_s": 0.45, "coupling_weighted_logarithmic_mean_phonon_energy_meV": 18, "coupling_weighted_root_mean_square_phonon_energy_meV": 19, "lambda_times_mean_square_phonon_energy_meV2": 100, "phonon_energy_below_which_half_of_lambda_lies_meV": 17, "highest_phonon_energy_meV": 32}, "measured": ["Measured on W (bcc, Im-3m): Sommerfeld coefficient 0.9 mJ/(K²·mol of atoms).", "Measured on W (Im-3m): electron–phonon coupling constant 0.28 (by McMillan's formula).", "Measured on W (Im-3m): electron–phonon coupling constant 0.28 (empirical, from tunnelling, Tc and specific heat).", "Measured on W (Im-3m): electron–phonon coupling constant 0.29 (empirical value).", "Measured on W (Im-3m): plasma energy 6.4 eV.", "Measured on W (Im-3m): plasma energy 6.2 eV (295 K, Drude fit).", "Measured: superconducting temperature 3.1 K (β)."], "ground_state": {"method": "r²SCAN", "program": "dft", "energy_above_hull_meV_per_atom": 111, "magnetic_order": "none"}, "notes_on_the_results": {"notes": ["The values aren't for the structure given, but for the one to which it relaxes again in PBEsol without spin–orbit coupling, where its volume is 1.3% smaller.", "With an eighth of the points on the mesh for the Fermi surface, λ comes out 14% lower. That is usually mostly the coarser mesh's own error, and no error bar. The full mesh's density of states is within 3% of the converged one. The phonons' own mesh wasn't refined. The phonons were calculated directly at none of the wavevectors that would double the primitive cell, so an instability there could be missed.", "The remaining notes are on the crystal's structure and ground state.", "The crystal lies 111 meV per atom above another structure of this formula, a measured one (COD 9006486) in space group Im-3m."]}, "run_times": {"this_property": ["PBEsol single point, 2 runs (8 atoms): 3 s (686 k-points) and 4 s (5×5×5 k-mesh) on 4 vCPUs (AMD EPYC).", "PBEsol relaxation (8 atoms, 500 k-points, 5 steps): 4 s on 4 vCPUs (AMD EPYC).", "PBEsol+SOC DFPT electron–phonon coupling with its ground state, Boltzmann resistivity and Eliashberg equations (8 atoms, 6×6×6 k-mesh, 3×3×3 q-mesh, 16×16×16 fine k- and q-mesh): 8.8 h on 60 vCPUs (AMD EPYC).", "Together these used 530 vCPU-hours."]}}